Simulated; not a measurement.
{"formula": "Na4Y3SbTe8", "space_group": "R-3m", "property": "relaxed structure and formation energy", "method": {"name": "r²SCAN+rVV10", "program": "dft"}, "notes": ["A learned potential took the relaxation's first steps, and DFT finished it. No distortion of lower symmetry was looked for, except any that an order of spins or orbitals brings, so the crystal may be unstable against one.", "The values with spin–orbit coupling rest on a further run, with no atom moved. All the others leave it out.", "The hull is built from a list of measured and predicted phases of these elements, in the same method. Most of those were relaxed by a learned potential and then loosely by DFT, which in a few left the potential's cell as it was.", "In our tests the cohesive energies of 22 transition metals missed by 0.4 eV per atom on average, and a compound carries its elements' errors in proportion.", "A label such as Na1 counts that element's sites, in the structure's order.", "The formation energy is relative to bcc Na, hcp Y (ferromagnetic in r²SCAN+rVV10, unlike the real metal; the moments lower that metal by about 40 meV per Y atom), rhombohedral Sb and trigonal Te.", "Our list of phases has no other structure of this formula, so none was compared.", "The gap in r²SCAN+rVV10 is typically 20 to 30% too narrow, by our tests.", "With spin–orbit coupling a gap in r²SCAN+rVV10 is usually too narrow, so it needn't be nearer the real one than the gap without."], "caution": "Some of these results are doubtful; see the notes after them.", "values": {"formation_energy_eV_per_atom": -1.312, "energy_above_hull_meV_per_atom": 3, "cohesive_energy_eV_per_atom": 3.84, "band_gap_eV": 1.63, "density_g_per_cm3": 5.0, "volume_Å3_per_atom": 31.16, "magnetic_order": "none", "formation_energy_with_spin_orbit_eV_per_atom": -1.303, "band_gap_with_spin_orbit_eV": 1.38, "dimensions_of_bonding": 3, "is_polar": false, "nearest_neighbours_Å": {"Sb–Te": 3.07, "Y–Te": 3.09, "Na–Te": 3.21}, "neighbours": {"Na1": "6 Te at 3.23 Å [NaTe₆ octahedron, angles 87 to 93°]", "Na2": "6 Te at 3.21 Å [NaTe₆ octahedron, angles 86 to 94°]", "Y": "6 Te at 3.09 Å [YTe₆ octahedron]", "Sb": "6 Te at 3.07 Å [SbTe₆ octahedron]", "Te1": "3 Y at 3.09 Å and 3 Na at 3.21 Å", "Te2": "1 Sb at 3.07 Å, 2 Y at 3.09 Å and 3 Na (2 at 3.21 and 1 at 3.23 Å)"}, "lowest_mixture_of_other_formulas": [{"formula": "NaYTe2", "space_group": "R-3m", "share_of_atoms": 0.75, "formation_energy_eV_per_atom": -1.577, "structure_is_by_analogy": true}, {"formula": "NaSbTe2", "space_group": "R-3m", "share_of_atoms": 0.25, "formation_energy_eV_per_atom": -0.532, "structure_is_from": "the Materials Project"}], "energy_above_that_mixture_meV_per_atom": 3}, "structure": {"cell": {"a": 8.81, "c": 22.248}, "sites": [["Na", "3a", 0, 0, 0], ["Na", "9e", 0.5, 0, 0], ["Y", "9d", 0.5, 0, 0.5], ["Sb", "3b", 0, 0, 0.5], ["Te", "6c", 0, 0, 0.2452], ["Te", "18h", 0.1659, 0.8341, 0.5781]], "relaxed_in": "r²SCAN+rVV10", "before_relaxation": {"source": "a calculated one from the Alexandria database", "space_group": "R-3m", "cell": {"a": 8.879, "c": 22.682}, "sites": [["Na", "3a", 0, 0, 0], ["Na", "9e", 0.5, 0, 0], ["Y", "9d", 0.5, 0, 0.5], ["Sb", "3b", 0, 0, 0.5], ["Te", "6c", 0, 0, 0.244], ["Te", "18h", 0.1661, 0.8339, 0.577]]}}, "notes_on_the_results": {"notes": ["Through its 6 Te, Na1 shares edges with 6 Na and 6 Y, and corners with 6 Sb. Through its 6 Te, Na2 shares edges with 6 Na, 4 Y and 2 Sb, and corners with 6 Y. Through its 6 Te, Y shares edges with 6 Na, 4 Y and 2 Sb, and corners with 6 Na. Through its 6 Te, Sb shares edges with 6 Na and 6 Y, and corners with 6 Na.", "No moments survive from a start with parallel spins.", "Whether the band gap is direct is left open, since the calculated cell is nearly 4 copies of a smaller one, whose bands it folds together."], "on_the_method": {"known_error": "On compounds with a large volume per atom in our tests, it missed measured formation enthalpies by 0.06 eV per atom and volumes by 1.7% on average. Its competing phases and elements may have used any of our builds. Put on one zero, their energies agreed within 0.13 meV per atom in nine of ten, but about one magnetic run in fifty ended in another state."}}, "run_times": {"relaxation_and_ground_state": ["The learned potential PET-MAD, first guess at the structure, which DFT may not use (16 atoms): 12 s on 4 vCPUs (AMD EPYC).", "r²SCAN+rVV10 single point, 2 runs (16 atoms): 13 s (16 k-points) and 29 s (25 k-points, spin-polarised) on 4 vCPUs (Intel Xeon).", "r²SCAN+rVV10 single point (16 atoms, 108 k-points): 7 s on 16 vCPUs (Intel Xeon).", "r²SCAN+rVV10 relaxation (16 atoms, 25 k-points, 5 steps): 15 s on 16 vCPUs (Intel Xeon).", "r²SCAN+rVV10 single point with band energies, 2 runs (16 atoms, 25 k-points): 8 s (bands at 36 k-points) and 10 s (bands at 44 k-points) on 16 vCPUs (AMD EPYC).", "r²SCAN+rVV10+SOC single point with band energies, 2 runs (16 atoms, 16 k-points): 14 s (with a search for the band edges over many further k-points) and 18 s (bands at 7 k-points) on 16 vCPUs (Intel Xeon).", "Together these used 23 vCPU-minutes."]}}